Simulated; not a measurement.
{"formula": "CaScIn2", "space_group": "Fm-3m", "property": "relaxed structure and formation energy", "method": {"name": "r²SCAN", "program": "dft", "known_error": "On alloys and other crystals with few anions or none in our tests, it missed measured formation enthalpies by 0.05 eV per atom and volumes by 1.5% on average. Its competing phases and elements may have used any of our builds. Put on one zero, their energies agreed within 0.13 meV per atom in nine of ten, but about one magnetic run in fifty ended in another state."}, "notes": ["A learned potential took the relaxation's first steps, and DFT finished it. No distortion of lower symmetry was looked for, except any that an order of spins or orbitals brings, so the crystal may be unstable against one.", "The hull is built from a list of measured and predicted phases of these elements, in the same method. Most of those were relaxed by a learned potential and then loosely by DFT, which in a few left the potential's cell as it was.", "In our tests the cohesive energies of 22 transition metals missed by 0.4 eV per atom on average, and a compound carries its elements' errors in proportion.", "The states at the Fermi level are averaged over about 0.1 eV.", "The formation energy is relative to fcc Ca, hcp Sc (ferromagnetic in r²SCAN, unlike the real metal; the moments lower that metal by about 40 meV per Sc atom) and tetragonal In.", "Our list of phases has no other structure of this formula, so none was compared."], "structure": {"cell": {"a": 7.368}, "sites": [["Ca", "4a", 0, 0, 0], ["Sc", "4b", 0.5, 0.5, 0.5], ["In", "8c", 0.25, 0.25, 0.25]], "relaxed_in": "r²SCAN", "before_relaxation": {"source": "a calculated one from the Alexandria database", "space_group": "Fm-3m", "cell": {"a": 7.394}, "sites": [["Ca", "4a", 0, 0, 0], ["Sc", "4b", 0.5, 0.5, 0.5], ["In", "8c", 0.25, 0.25, 0.25]]}}, "values": {"formation_energy_eV_per_atom": -0.491, "energy_above_hull_meV_per_atom": 80, "cohesive_energy_eV_per_atom": 3.22, "band_gap_eV": 0.0, "states_at_fermi_level_per_eV_per_atom": 0.5, "unenhanced_sommerfeld_coefficient_mJ_per_K2_per_mol_of_atoms": 1.19, "density_g_per_cm3": 5.23, "volume_Å3_per_atom": 25.0, "magnetic_order": "none", "dimensions_of_bonding": 3, "is_polar": false, "nearest_neighbours_Å": {"Ca–In": 3.19, "Sc–In": 3.19}, "neighbours": {"Ca": "8 In at 3.19 Å and 6 Sc at 3.68 Å", "Sc": "8 In at 3.19 Å and 6 Ca at 3.68 Å", "In": "4 Ca at 3.19 Å, 4 Sc at 3.19 Å and 6 In at 3.68 Å"}, "lowest_mixture_of_other_formulas": [{"formula": "CaIn", "space_group": "I4/mmm", "share_of_atoms": 0.5, "formation_energy_eV_per_atom": -0.586, "structure_is_from": "the Materials Project"}, {"formula": "ScIn", "space_group": "P4/mmm", "share_of_atoms": 0.5, "formation_energy_eV_per_atom": -0.556, "structure_is_from": "the Materials Project"}], "energy_above_that_mixture_meV_per_atom": 80}, "notes_on_the_results": {"notes": ["No lower state came from starting with parallel or opposed spins."]}, "run_times": {"relaxation_and_ground_state": ["The learned potential PET-MAD, first guess at the structure, which DFT may not use (4 atoms): 16 s on 4 vCPUs (AMD EPYC).", "r²SCAN single point, 8 runs: from 4 s (4 atoms, 7×7×7 k-mesh, light settings) to 15 s (8 atoms, 256 k-points, spin-polarised, light settings) on 4 vCPUs (Intel Xeon), summing to 61 s.", "r²SCAN relaxation, 2 runs (4 atoms): 9 s (7×7×7 k-mesh, 3 steps) and 15 s (13×13×13 k-mesh, 4 steps) on 4 vCPUs (Intel Xeon).", "r²SCAN single point with band energies (4 atoms, 432 k-points, bands at 96 k-points): 11 s on 4 vCPUs (Intel Xeon).", "Together these used 7.5 vCPU-minutes."]}}